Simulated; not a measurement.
{"formula": "HfTiO4", "space_group": "I4_1/a", "property": "point defect", "of": {"defect": "interstitial H"}, "method": {"name": "DD-RSH-CAM supercell at one k-point, with the atoms held where r²SCAN left them after a search in PBEsol, and corrected for its size", "program": "Our DFT code for the hybrid's energies, with VASP 6.6.1 for the search and the defect's orbitals, our DFT code for the band gap and the permittivities, and pydefect 0.10.1 for the correction", "known_error": "This sort of defect wasn't checked systematically, but donors' levels deeper than 0.1 eV were 0.4 eV from measured ones on average, and anion vacancies' 0.2 eV. Those checks against measurement, and any on this hybrid's levels in the notes, took its energies from VASP, and weren't repeated with our DFT code's, which are used here."}, "notes": ["Charges from +1 to −1 were calculated, in a supercell of 96 atoms whose images lie 9.9 Å apart. There, at one mean-value k-point, away from Γ, VASP relaxed ten defect structures with PBEsol, and then, with r²SCAN, the best at each charge that the defect held. A relaxation stops, often at its first step in the second functional, once it is predicted to gain under 4 meV more in the first or 8 meV in the second, and that gain is counted. One that runs out of steps may have up to 50 meV left. The size correction (after Kumagai and Oba) uses a static permittivity of 16 to 34 by axis.", "Only its likeliest places were calculated, so a lower one may have been missed. Only the nearest neighbours are listed, so longer bonds may be left out.", "The remaining notes are on the crystal's structure and ground state.", "In a wide-gap oxide of Ti, V, Nb, Ta, Mo or W, the gap in r²SCAN is typically 0 to 15% below the measured edge of absorption, by our tests."], "caution": "Some of these results are doubtful; see the notes after them.", "values": {"host_band_gap_eV": 5.96, "stable_charges": [1, 0, -1], "transition_levels": [{"charges": "+1/0", "above_valence_band_eV": 4.21, "below_conduction_band_eV": 1.75}, {"charges": "0/-1", "above_valence_band_eV": 5.54, "below_conduction_band_eV": 0.42}]}, "structure": {"origin_choice": 2, "cell": {"a": 4.944, "c": 10.421}, "sites": [["Hf", "4a", 0, 0.25, 0.125], ["Ti", "4b", 0, 0.25, 0.625], ["O", "16f", 0.1862, 0.0172, 0.2885]], "relaxed_in": "r²SCAN", "starting_structure": "a calculated one from the Alexandria database"}, "ground_state": {"method": "r²SCAN", "program": "our DFT code", "energy_above_hull_meV_per_atom": 19, "magnetic_order": "none"}, "notes_on_the_results": {"notes": ["VASP then ran DD-RSH-CAM on three of the defect's structures and on the perfect cell, with the atoms held. Those are the states that were stable in r²SCAN or might become so, and the hybrid hasn't tested any other charge. The valence-band top is the perfect cell's highest level, moved by r²SCAN's step from its k-point to the true top, and the gap of 6.0 eV is DD-RSH-CAM's by our DFT code. These values leave out spin–orbit coupling, which hardly changes the ground state's gap. DD-RSH-CAM's share of exact exchange falls from 100% at short range to 19% at long range, which is the inverse of the crystal's electronic permittivity, and is half way between at 0.3 Å. Where a band edge is made of d levels whose shell isn't full, DD-RSH-CAM's gap can be far too wide: by 1 to 3 eV in the monoxides from MnO to NiO (Liu et al., 2020, J. Phys.: Condens. Matter 32, 015502). In our tests it is 0.7 eV too wide in TiO₂, whose shell is empty, and in LiCoO₂, whose cobalt has no moment, it is 6.5 eV where HSE06 gives 4.2. Our DFT code then ran each of VASP's DD-RSH-CAM supercells again, with its own PAW files, starting from VASP's spins, and sought no other spin. The hybrid's energies and forces, the potentials for its size corrections and the perfect cell's levels are all our DFT code's. VASP's runs give only the shapes and heights of the defect's orbitals, which decide whether a state counts, and the atoms' shares of the spin.", "As the Fermi level rises through the gap, the defect's charge goes from +1 to 0, then −1. (+1/0) lies 4.21 eV above the valence-band top and 1.75 eV below the conduction-band bottom. (0/−1) lies 5.54 eV above the valence-band top and 0.42 eV below the conduction-band bottom.", "Counting from the valence-band top, the study from r²SCAN's energies, in HSE06's gap of 5.0 eV, has (+1/0) at 3.88 eV; (0/−1) unsettled at 4.23 eV. That puts (+1/0) 1.09 eV below HSE06's conduction-band bottom. That study's energy at a charge of 0 isn't plain r²SCAN's, whose self-interaction tends to spread a carrier. The trapped electron's energy is taken from its orbital, as calculated in the same structure without that carrier.", "At a charge of +1, it has 1 O at 0.99 Å. At a charge of 0, with one unpaired electron and 94% of the atoms' spin on one Ti, it has 1 O at 0.98 Å. At a charge of −1, it has 2 Ti at 1.87 to 2.07 Å, 5 O at 2.05 to 2.26 Å and 1 Hf at 2.11 Å.", "At a charge of 0, DD-RSH-CAM leaves a force of 0.9 eV/Å, net of any in the perfect cell, on an atom, so that state might gain up to some tenths of an eV by relaxing. With self-interaction taken out, the study in r²SCAN traps an electron 1.09 eV from the conduction-band bottom, at a charge of 0. Methods can differ by half an eV or more on such a carrier, even on one structure.", "In the study in r²SCAN, the last electron at a charge of −1 is bound hardly more deeply, if at all, than one that traps itself in the perfect crystal, which gains 0.65 eV with its self-interaction avoided. So it may belong or pass to the host, and that charge may not be stable."]}, "run_times": {"this_property": ["Our DFT code, r²SCAN DFPT permittivity and Born charges with their ground state (12 atoms, 75 k-points, further k-points of its own for the field's response): 7 s on 16 vCPUs (AMD EPYC).", "Our DFT code, RPA@r²SCAN dielectric matrix at one q-point with its ground state (12 atoms, 9 k-points, 1,143 empty bands, 150 eV screening cutoff): 20 s on 16 vCPUs (AMD EPYC).", "Our DFT code, DD-RSH-CAM single point (12 atoms, 4×4×4 k-mesh): 26 s on 16 vCPUs (AMD EPYC).", "Our DFT code, DD-RSH-CAM's screened stand-in single point with band energies (12 atoms, 4×4×4 k-mesh, bands at 3 k-points): 47 s on 16 vCPUs (AMD EPYC).", "Our DFT code, r²SCAN single point (12 atoms, 75 k-points): 7 s on 4 vCPUs (Intel Xeon).", "Our DFT code, HSE06 single point with band energies (12 atoms, 4×4×4 k-mesh, bands at 3 k-points): 39 s on 16 vCPUs (AMD EPYC).", "Our DFT code, r²SCAN single point with band energies (12 atoms, 147 k-points, bands at 4 k-points): 9 s on 4 vCPUs (AMD EPYC).", "Our DFT code, r²SCAN DFPT Γ-point phonons, permittivity and Born charges with their ground state (12 atoms, 75 k-points, further k-points of its own for the field's response): 19 s on 16 vCPUs (AMD EPYC).", "pydefect, finite-size charge corrections, 22 runs: 2 to 4 s each on 4 vCPUs, summing to 63 s.", "Our DFT code, DD-RSH-CAM single point of a supercell, 4 runs (1 k-point): from 13 min (97 atoms) to 49 min (97 atoms, spin-polarised) on 4 vCPUs (Intel Xeon), summing to 1.7 h.", "Its runs, timed or not, include those on the perfect crystal, and the semilocal search for the defect's structures."]}}